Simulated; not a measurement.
{"formula": "La3ScNi8", "space_group": "R3m", "property": "Bader charges", "method": {"name": "r²SCAN, with Bader's analysis of the density", "program": "our DFT code", "known_error": "In our tests on over 100 crystals, our DFT code's and VASP's mean charges of an element differed by 0.01 e in the median, and by about 0.3 e at most, in perchlorates, where our DFT code's match a calculation with all the electrons."}, "notes": ["A Bader charge is not an oxidation state: in a salt it's usually smaller, and in an alloy it also counts how the atoms share the space.", "Our own script averages the atoms' charges, and gives any maximum of the density on a bond between two like atoms of a non-metal or metalloid to those atoms.", "Electrons between the atoms, as in an electride, count as an atom's unless the density has a maximum there."], "structure": {"cell": {"a": 5.082, "c": 25.049}, "sites": [["La", "3a", 0, 0, 0], ["La", "3a", 0, 0, 0.126], ["La", "3a", 0, 0, 0.5055], ["Sc", "3a", 0, 0, 0.6285], ["Ni", "3a", 0, 0, 0.3139], ["Ni", "3a", 0, 0, 0.8148], ["Ni", "9b", 0.1665, 0.8335, 0.9012], ["Ni", "9b", 0.1689, 0.8311, 0.395]], "relaxed_in": "r²SCAN", "starting_structure": "a calculated one from the Alexandria database"}, "values": {"mean_charges_e": {"La": 1.11, "Sc": 1.48, "Ni": -0.6}, "mean_basin_volumes_Å3": {"La": 19.3, "Sc": 11.2, "Ni": 14.7}}, "ground_state": {"method": "r²SCAN", "program": "our DFT code", "energy_above_hull_meV_per_atom": 41, "magnetic_order": "none"}, "run_times": {"this_property": ["Our DFT code, r²SCAN single point with Bader charges (12 atoms, 500 k-points): 2.4 min on 4 vCPUs (Intel Xeon)."]}}